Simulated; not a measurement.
{"material": "amorphous Si₅₀Sr₂₈Al₂₂ oxynitride with 23% N", "family": "silicate glasses and oxynitrides", "design": {"base": "Si", "second": "Al", "second_percent": 22, "third": "Sr", "third_percent": 28, "fourth": null, "fourth_percent": 0, "nitrogen": 23}, "nominal_atomic_percent": {"Al": 9.0, "N": 13.59, "O": 45.49, "Si": 20.46, "Sr": 11.46}, "method": "One cell of this glass, which learned potentials quenched from the melt and DFT then relaxed. One cell's values scatter about the glass's. Springs kept the hot anions from pairing. So fast a quench leaves more disorder than a real glass has, and the composition may really crystallise or unmix. VASP then calculated the cells in r²SCAN+rVV10 at one k-point, without spin. A cell counts as relaxed if no force is over 0.15 eV/Å. A learned potential proposes how the ions follow a strain or a field, and directions in which it slides are pinned. That can leave one cell's modulus a fifth too high. The moduli are Voigt's averages, an upper bound. Neighbours are counted within 1.32 times the cation's usual distance to its three nearest anions, and their means are over the cations. The mean bond length averages each kind of bond's median. The formation energy is from the elements' crystals and molecules, whose runs had their own cutoff and k-meshes, with no correction. The electrons' responses are plain r²SCAN's. The spectrum is of independent electrons on a finer mesh, with the empty bands raised by HSE06's shift. Tauc's line is fitted where α is 30,000 to 200,000 per cm, and no gap is given where it ends well below the cells' lowest transitions. The index is at 633 nm, from ε∞ in a finite field, with that spectrum's dispersion.", "check_against_measurements": {"summary": "Against measurements on dense films and bulk glasses of oxides and oxynitrides, this method's mean error, and its root-mean-square error in a change, were: density 1% low and 5% (45 cases); Young's modulus 18% low and 21% (29 cases); index 1% high and 3% (34 cases); dielectric constant κ 3% low and 37% (76 cases); Tauc gap 13% low and 23% (31 cases, and 1 with no value). Over amorphous materials of all sorts, they were 1% high and 2% for 50 bond lengths, and 1% high and 13% for 53 coordination numbers. No formation energy or thermal conductivity was compared.", "properties": {"density": {"bar": "met", "least_change_taken_as_resolved": "12%"}, "Young's modulus": {"bar": "missed, with an error in a change of 21% (23% among films), against a bar of 11% and 64% for predicting no change", "least_change_taken_as_resolved": "26%"}, "refractive index": {"bar": "missed, with an error in a change of 4.1% among films, against a bar of 3.5% and 19% for predicting no change", "least_change_taken_as_resolved": "7%"}, "dielectric constant κ": {"bar": "missed, with an error in a change of 37% (45% among films), against a bar of 15% and 90% for predicting no change", "least_change_taken_as_resolved": "45%"}, "Tauc gap": {"bar": "missed, with an error in a change of 23%, against a bar of 9% and 39% for predicting no change", "least_change_taken_as_resolved": "26%"}, "mean bond length": {"bar": "missed, with an error in a change of 2.7% among films, against a bar of 2% and 22% for predicting no change", "least_change_taken_as_resolved": "4%"}, "mean coordination number": {"bar": "missed, with an error in a change of 13% (15% among films), against a bar of 10% and 69% for predicting no change", "least_change_taken_as_resolved": "17%"}}}, "atoms_in_the_cell": {"Al": 8, "N": 14, "O": 45, "Si": 21, "Sr": 12}, "density_g_per_cm3": 3.301, "youngs_modulus_gpa": 91.458, "mean_coordination": 4.805, "mean_bond_length_angstrom": 2.07, "formation_energy_ev_per_atom": -2.648, "bulk_modulus_gpa": 74.012, "shear_modulus_gpa": 35.338, "failures": [], "structure_from_the_learned_potential": {"cubic_cell_side_angstrom": 11.185, "positions_angstrom": {"Al": [[5.562, 10.327, 9.869], [6.309, 2.869, 7.413], [2.564, 9.993, 9.708], [3.538, 7.665, 8.412], [2.41, 5.106, 4.171], [6.796, 2.862, 3.579], [4.082, 5.635, 1.516], [10.878, 4.928, 5.515]], "N": [[5.805, 9.325, 0.211], [6.219, 0.643, 10.899], [3.442, 6.16, 3.068], [1.137, 7.683, 2.208], [3.839, 8.718, 1.937], [8.115, 2.942, 10.594], [0.69, 5.965, 4.448], [3.524, 8.497, 10.052], [9.612, 1.06, 6.016], [8.068, 0.896, 8.628], [9.665, 9.608, 8.089], [10.445, 2.385, 8.358], [2.242, 8.352, 4.364], [4.894, 6.575, 0.304]], "O": [[7.466, 1.429, 4.297], [3.537, 8.621, 6.896], [4.717, 9.283, 4.556], [10.429, 10.304, 1.831], [5.018, 2.682, 3.291], [3.031, 1.606, 1.689], [5.52, 10.742, 2.465], [8.988, 10.392, 4.079], [7.473, 10.536, 6.049], [7.023, 6.528, 6.332], [9.092, 10.532, 10.563], [2.282, 6.413, 8.284], [7.082, 4.259, 4.638], [2.062, 11.108, 10.894], [8.995, 8.274, 2.302], [5.004, 6.775, 8.147], [8.054, 3.002, 7.201], [5.909, 2.565, 9.156], [2.855, 10.741, 5.644], [6.425, 8.223, 2.889], [9.261, 5.417, 5.969], [7.603, 3.106, 2.022], [10.703, 8.647, 4.244], [7.005, 9.726, 8.936], [8.098, 6.631, 4.042], [2.887, 4.332, 5.609], [7.743, 6.353, 1.312], [0.421, 0.962, 4.07], [7.433, 6.149, 9.011], [9.65, 1.457, 1.118], [7.881, 10.721, 1.595], [9.997, 4.011, 1.146], [10.33, 8.048, 10.296], [1.108, 9.427, 8.756], [0.21, 5.404, 9.743], [5.95, 4.556, 7.454], [0.965, 2.021, 6.387], [2.069, 2.873, 8.643], [4.113, 10.879, 9.012], [2.498, 3.617, 3.101], [4.236, 3.925, 1.093], [0.449, 4.652, 7.254], [11.014, 7.276, 7.849], [5.127, 1.986, 6.559], [10.702, 3.371, 4.69]], "Si": [[7.71, 7.273, 2.604], [9.795, 9.44, 3.091], [10.939, 1.862, 5.212], [2.757, 7.677, 2.777], [6.346, 10.739, 1.034], [9.282, 11.082, 0.886], [5.144, 9.223, 2.974], [3.756, 2.897, 2.296], [4.471, 8.19, 0.259], [8.288, 0.328, 5.084], [8.812, 2.938, 0.929], [3.262, 9.186, 5.399], [0.749, 7.555, 3.884], [0.739, 5.995, 8.373], [7.816, 5.527, 5.228], [6.375, 6.056, 7.791], [8.513, 10.484, 8.958], [0.715, 2.894, 7.816], [9.103, 1.8, 7.558], [7.134, 1.758, 9.918], [10.823, 8.632, 8.895]], "Sr": [[10.773, 6.362, 0.748], [6.438, 4.703, 11.173], [5.279, 10.829, 6.803], [0.441, 2.655, 2.262], [7.83, 7.961, 10.595], [0.579, 10.565, 6.597], [8.638, 8.425, 6.121], [3.534, 1.732, 10.358], [3.608, 4.494, 7.694], [3.26, 2.01, 5.141], [9.265, 4.508, 8.869], [1.881, 10.536, 1.919]]}}, "structure_relaxed_by_dft": {"cubic_cell_side_angstrom": 11.174, "positions_angstrom": {"Al": [[5.56, 10.324, 9.856], [6.317, 2.89, 7.4], [2.538, 9.972, 9.71], [3.539, 7.672, 8.408], [2.395, 5.101, 4.177], [6.777, 2.855, 3.587], [4.075, 5.614, 1.508], [10.856, 4.92, 5.506]], "N": [[5.77, 9.314, 0.2], [6.219, 0.641, 10.887], [3.412, 6.143, 3.049], [1.127, 7.715, 2.236], [3.834, 8.713, 1.944], [8.1, 2.935, 10.594], [0.689, 5.966, 4.46], [3.454, 8.453, 10.075], [9.597, 1.059, 6.012], [8.045, 0.903, 8.605], [9.654, 9.601, 8.074], [10.444, 2.381, 8.36], [2.248, 8.345, 4.378], [4.896, 6.57, 0.315]], "O": [[7.449, 1.419, 4.293], [3.543, 8.646, 6.911], [4.731, 9.253, 4.553], [10.428, 10.286, 1.815], [5.008, 2.683, 3.284], [3.013, 1.585, 1.711], [5.52, 10.73, 2.464], [8.995, 10.404, 4.051], [7.479, 10.488, 6.029], [7.007, 6.534, 6.313], [9.103, 10.541, 10.533], [2.292, 6.423, 8.205], [7.04, 4.239, 4.662], [2.018, 11.097, 10.882], [9.017, 8.243, 2.316], [5.028, 6.817, 8.164], [8.061, 3.037, 7.224], [5.899, 2.568, 9.141], [2.877, 10.744, 5.623], [6.437, 8.213, 2.856], [9.245, 5.419, 5.958], [7.592, 3.117, 2.043], [10.695, 8.654, 4.273], [6.994, 9.72, 8.923], [8.075, 6.592, 4.015], [2.87, 4.325, 5.617], [7.753, 6.338, 1.272], [0.422, 0.94, 4.067], [7.459, 6.156, 8.992], [9.616, 1.454, 1.15], [7.876, 10.658, 1.57], [9.994, 4.011, 1.12], [10.313, 8.031, 10.286], [1.102, 9.409, 8.736], [0.281, 5.417, 9.734], [5.939, 4.572, 7.472], [0.962, 2.013, 6.374], [2.075, 2.872, 8.626], [4.091, 10.847, 9.025], [2.481, 3.606, 3.109], [4.192, 3.904, 1.068], [0.443, 4.644, 7.244], [10.989, 7.267, 7.828], [5.149, 1.991, 6.534], [10.697, 3.364, 4.673]], "Si": [[7.716, 7.249, 2.579], [9.804, 9.43, 3.088], [10.921, 1.854, 5.204], [2.755, 7.674, 2.784], [6.333, 10.719, 1.027], [9.274, 11.067, 0.877], [5.15, 9.207, 2.967], [3.738, 2.89, 2.298], [4.442, 8.182, 0.267], [8.283, 0.319, 5.077], [8.789, 2.942, 0.942], [3.28, 9.18, 5.399], [0.751, 7.555, 3.911], [0.754, 5.997, 8.334], [7.795, 5.512, 5.222], [6.381, 6.073, 7.784], [8.502, 10.482, 8.934], [0.716, 2.895, 7.798], [9.097, 1.816, 7.559], [7.124, 1.756, 9.907], [10.805, 8.624, 8.88]], "Sr": [[10.81, 6.362, 0.761], [6.397, 4.701, 11.067], [5.299, 10.827, 6.803], [0.433, 2.64, 2.26], [7.82, 7.963, 10.587], [0.606, 10.554, 6.577], [8.668, 8.388, 6.105], [3.495, 1.728, 10.366], [3.613, 4.487, 7.705], [3.254, 2.01, 5.142], [9.302, 4.505, 8.969], [1.863, 10.539, 1.94]]}}, "run_times": ["melt and quench on the learned potential PET-MAD-S 1.6 (with VASP's single points, to correct its pressure), 6 runs (98 to 100 atoms): 6,615 to 7,446 s each on 4 vCPUs (AMD EPYC).", "r²SCAN+rVV10 relaxation in VASP, 6 runs (98 to 100 atoms): 371 to 1,122 s each on 16 vCPUs (AMD EPYC, Intel Xeon).", "r²SCAN response to a field in VASP, 4 runs (98 to 100 atoms): 1,337 to 1,668 s each on 16 vCPUs (AMD EPYC).", "r²SCAN+rVV10 force constants in VASP, 4 runs (98 to 100 atoms): 416 to 1,043 s each on 16 vCPUs (AMD EPYC, Intel Xeon).", "r²SCAN+rVV10 elastic constants in VASP, 6 runs (98 to 100 atoms): 878 to 1,332 s each on 16 vCPUs (AMD EPYC, Intel Xeon).", "HSE06 levels in VASP, 4 runs (98 to 100 atoms): 133 to 202 s each on 16 vCPUs (AMD EPYC, Intel Xeon).", "r²SCAN optical spectrum in VASP, 4 runs (98 to 100 atoms): 467 to 798 s each on 16 vCPUs (AMD EPYC)."]}